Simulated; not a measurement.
{"fragment": "cyclo[CH(SiI3)CHCHCHCH]", "formula": "SiC5H5I3", "face": "CsCl-type RuSi(110)", "about": "Part of a network of reactions for the thermal atomic layer deposition of RuSi on itself. The slab was cut from the crystal at rev-vdW-DF2's lattice (a = 2.931 Å), and is 6.3 Å thick, with its lowest 50% of atoms held and Ru and Si outermost. In rev-vdW-DF2 it had the lowest surface energy of 8 endings of 5 low-index faces that aren't polar, each in its smallest cell, at chemical potentials midway between those of the film's equilibria with its two neighbouring solids. In rev-vdW-DF2's tests of this slab with Cl, CO and an adatom, a finer k-mesh than the energies' moved an energy of adsorption by up to 0.03 eV (1.5%), a wider cell (where the site was the same) by 0.02 eV (1.1%), and more held layers by 0.04 eV (2.2%), where the percentages are of those energies' mean size. The film is taken to be this form of the crystal, though it may grow in another, or be amorphous.", "method": "Plane-wave PAW DFT. rev-vdW-DF2 made the structures and vibrations, from starts that learned potentials proposed, and r²SCAN+rVV10, optB88-vdW and RPBE are single points on those structures. optB88-vdW is close kin to rev-vdW-DF2, so their agreement shows little, and RPBE has no dispersion, so it binds large fragments too weakly. A star marks what is adsorbed. Each fragment is alone in its cell on a clean face, where a film that grows is crowded and rough. Energies are electronic, with no zero-point energy unless they say so. The slab is Ru32Si32, with its lowest 32 atoms held, in a cell of 0.97 nm² by 25 Å, with a dipole correction. Its k-mesh is 2×2 shifted for structures and 3×3 for energies, which are extrapolated from a Gaussian smearing of 0.2 eV. Each energy had a search for lower electronic states. rev-vdW-DF2's also tested for a magnet, and the other methods have spin only where it found one. Free molecules and solids were relaxed in rev-vdW-DF2 too, in cells and meshes of their own, and each method has one cutoff for them and the slab. Atoms count as bonded within 1.22 times the sum of their covalent radii plus 0.1 Å, and hollows of different stacking aren't told apart. Wavenumbers are with the slab held still, so by the reduced mass the stretch of a bond to one of its atoms is too low, by up to about half where that atom is much the lighter.", "search": "The learned potential PET-MAD relaxed 112 starts, which were made by bringing the free molecule down onto the face, so a form that lies behind a barrier isn't among them. It then tried 96 changes to the lowest. Another learned potential relaxed 144 more starts. DFT relaxed 5 of the proposed structures.", "known_errors": ["Against 9 binding energies of H, O and small molecules on Ru, Rh and Ir, derived from measurements, the mean absolute error was 0.33 eV (29% of the mean size) in rev-vdW-DF2, 0.49 (43%) in r²SCAN+rVV10, 0.33 (29%) in optB88-vdW and 0.29 (25%) in RPBE. In rev-vdW-DF2, all of them were too strong. RPBE's error is mostly that of NH₃ and two alkanes, which it binds too weakly or not at all. In rev-vdW-DF2, 7 differences between them of over 0.2 eV (0.61 on average) were 25% off, and 100% had the right sign. So rev-vdW-DF2 missed our pass mark (0.2 eV and 25%, with differences under 50% off and 85% right in sign). Trends between faces are barely tested. No measured case had a halogen, a precursor or a large ligand, or was on Mo or a compound.", "A random 75 early fragments were searched again, about three times as hard and from another seed. In rev-vdW-DF2 that found a state over 0.1 eV lower (3% of a mean formation energy) in 6 of them, by at most 0.8 eV. The larger ones among them had had about 50 to 65 starts on PET-MAD, where later ones have 112."], "adsorption_energy_eV": {"reaction": "cyclo[CH(SiI3)CHCHCHCH](g) → cyclo[CH(SiI3)CHCHCHCH]*", "rev-vdW-DF2": -1.6, "r²SCAN+rVV10": -1.71, "optB88-vdW": -1.55, "RPBE": 0.04, "range": "1.75 eV, 143% of their mean size (0.16 eV without RPBE)", "signs": "differ, but only by RPBE's"}, "formation_energy_eV": {"reaction": "3 HI(g) + SiH4(g) + 5 CH4(g) → cyclo[CH(SiI3)CHCHCHCH]* + 11 H2(g)", "rev-vdW-DF2": 2.21, "r²SCAN+rVV10": 2.78, "optB88-vdW": 2.16, "RPBE": 4.92, "range": "2.76 eV, 91% of their mean size (0.62 eV without RPBE)", "signs": "agree"}, "desorption": {"about": "Whole, by detailed balance with an ideal gas, assuming that every collision sticks with no barrier, on 15 sites a nm². It may react sooner. The adsorbate's atoms vibrate harmonically on a rigid slab, with imaginary modes and those under 50 cm⁻¹ raised to that, which understates the entropy of what is loosely bound.", "°C": [200, 300, 400], "rev-vdW-DF2_zero_point_change_on_adsorbing_eV": 0.02, "free_energy_of_adsorption_at_10_Pa_eV": {"rev-vdW-DF2": [0.0, 0.32, 0.65], "r²SCAN+rVV10": [-0.11, 0.21, 0.54], "optB88-vdW": [0.05, 0.38, 0.7]}, "log10_rate_constant_per_s": {"rev-vdW-DF2": [3.6, 6.4, 8.3], "r²SCAN+rVV10": [2.4, 5.4, 7.5], "optB88-vdW": [4.1, 6.8, 8.7], "range": [1.7, 1.4, 1.2]}, "unbound_at_this_structure_or_too_weakly_bound_for_a_rate_in": ["RPBE"]}, "in_rev-vdW-DF2": {"bonded": "C to 1 Ru (×4)", "bonds_to_the_slab_Å": {"C7–Ru(s)": [2.32], "C9–Ru(s)": [2.3], "C11–Ru(s)": [2.3], "C13–Ru(s)": [2.32]}, "own_bonds_Å": {"I1–Si2": 2.46, "Si2–I3": 2.46, "Si2–I4": 2.46, "Si2–C5": 1.91, "C5–C7": 1.51, "C7–C9": 1.42, "C9–C11": 1.49, "C5–C13": 1.51, "C11–C13": 1.42}, "bader_charge_e": -0.27, "bader_charges_e": {"I1": -0.46, "Si2": 1.95, "I3": -0.46, "I4": -0.45, "C5": -0.63, "C7": -0.12, "C9": -0.13, "C11": -0.13, "C13": -0.12}, "work_function_eV": {"clean": 5.14, "with_it": 4.72}, "d_band_centre_of_the_bonded_atoms_when_clean_eV": -1.33, "largest_move_of_a_slab_atom_Å": 0.2, "wavenumbers_cm-1": "11 11 13 41 42 44 76 76 127 143 159 191 250 331 341 391 413 480 583 715 742 772 794 809 863 906 940 960 964 1053 1060 1137 1167 1229 1299 1334 1381 2800 3085 3090 3097 3103", "poses_and_their_eV_above_it_on_the_structures_mesh": [["C to 1 Ru (×4)", 0.0], ["I to 1 Ru; C to 1 Ru (×4)", 0.08], ["I to 1 Ru (×2); C to 1 Ru (×4)", 0.14], ["I to 1 Ru; C to 1 Ru (×2)", 0.21]], "structure_Å": "I1 0.00 0.00 4.87; Si2 -2.26 -0.89 4.47; I3 -2.28 -3.32 4.87; I4 -3.92 0.25 5.87; C5 -2.63 -0.64 2.62; H6 -1.79 -1.22 2.18; C7 -4.02 -1.13 2.27; H8 -4.38 -2.09 2.65; C9 -4.86 0.00 2.12; H10 -5.91 0.03 2.43; C11 -4.01 1.22 2.12; H12 -4.41 2.19 2.43; C13 -2.66 0.83 2.27; H14 -1.89 1.51 2.65; Ru(s) -4.67 -0.97 0.05; Ru(s) -3.02 1.37 0.04"}, "run_times": ["a search for a fragment's poses with the learned potential PET-MAD (78 atoms): 442 s on 16 vCPUs (AMD EPYC).", "relaxations with a learned potential, and not DFT (78 atoms): 29 s on one shared H100.", "rev-vdW-DF2 relaxation of a slab, 6 runs (64 to 78 atoms): 22 to 274 s each on 16 vCPUs (AMD EPYC).", "rev-vdW-DF2 single point on a slab, with a search for lower electronic states, 4 runs (64 to 78 atoms): 13 to 451 s each on 16 vCPUs (AMD EPYC, Intel Xeon).", "r²SCAN+rVV10 single point on a slab, with a search for lower electronic states, 2 runs (64 to 78 atoms): 79 to 112 s each on 16 vCPUs (AMD EPYC).", "optB88-vdW single point on a slab, with a search for lower electronic states, 2 runs (64 to 78 atoms): 22 to 38 s each on 16 vCPUs (AMD EPYC).", "RPBE single point on a slab, with a search for lower electronic states, 2 runs (64 to 78 atoms): 19 to 372 s each on 16 vCPUs (AMD EPYC, Intel Xeon).", "rev-vdW-DF2 force constants of an adsorbate by finite differences in the DFT code, 3 runs (78 atoms): 305 to 370 s each on 16 vCPUs (AMD EPYC, Intel Xeon)."]}